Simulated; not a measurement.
{"formula": "SnNTe", "space_group": "P2_1/c", "property": "band gap", "method": {"name": "HSE06, without phonons or spin–orbit coupling, but for the values that name the coupling", "program": "dft", "known_error": "In our tests on 27 semiconductors to which it gave under 1 eV, HSE06 missed the measured gap by 0.2 eV on average."}, "notes": ["HSE06's band edges were sought on its k-mesh, at points where the ground state's bands lie at or near their edges, and where its own levels pointed to a narrower gap. So a place that symmetry doesn't fix is usually taken from those bands, and is only rough.", "The change that spin–orbit coupling makes to the gap is from HSE06 made self-consistent with it.", "In our tests on 16 gaps under 4 eV, HSE06 with the coupling was 0.2 eV narrower than measured on average, and it can be 1 eV narrower in an ionic crystal.", "Coordinates of k are in the reciprocal axes of the conventional cell."], "values": {"band_gap_eV": 0.92, "gap_type": "direct", "valence_top_at": "near k = (0.21, 0, −0.19)", "conduction_bottom_at": "near k = (0.21, 0, −0.19)", "least_direct_gap_eV": 0.92, "band_gap_with_spin_orbit_eV": 0.77, "least_direct_gap_with_spin_orbit_eV": 0.77}, "structure": {"cell": {"a": 9.762, "b": 4.502, "c": 9.012, "beta": 102.69}, "sites": [["Sn", "4e", 0.1399, 0.2483, 0.4075], ["N", "4e", 0.4854, 0.0978, 0.9638], ["Te", "4e", 0.1641, 0.7505, 0.164]], "relaxed_in": "r²SCAN+rVV10", "starting_structure": "a calculated one from the Alexandria database"}, "ground_state": {"method": "r²SCAN+rVV10", "program": "dft", "energy_above_hull_meV_per_atom": 77, "band_gap_eV": 0.74, "band_gap_with_spin_orbit_eV": 0.57, "magnetic_order": "none"}, "notes_on_the_results": {"notes": ["The conduction bands are as low at a point near k = (0, 0.41, 0), to within 0.01 eV."]}, "run_times": {"this_property": ["HSE06 single point with band energies (12 atoms, 48 k-points, bands at 9 k-points): 24 s on 32 vCPUs (AMD EPYC).", "HSE06 single point with band energies (12 atoms, 12 k-points, bands at 4 k-points): 14 s on 16 vCPUs (AMD EPYC).", "HSE06+SOC single point with band energies (12 atoms, 12 k-points, bands at 4 k-points): 54 s on 32 vCPUs (AMD EPYC).", "Together these used 45 vCPU-minutes."]}}